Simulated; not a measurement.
{"formula": "Cu2HgSnTe2S2", "space_group": "C2", "property": "surface energy and work function", "of": {"face": "(0 0 1)", "terminations": ["half a plane of Te, with Hg at 0.59 Å beneath it as cut", "half a plane of Te, with Cu at 1.02 Å beneath it as cut"]}, "method": {"name": "r²SCAN+rVV10 on a slab", "program": "dft", "known_error": "In our r²SCAN tests, work functions were 0.2 eV too low on average and up to 0.7 (37 faces of 16 crystals), and five elements' mean surface energies within 21% of measurement; compounds' are untested."}, "notes": ["The surface stress is rough: in our test on one face of a metal, it went from 0.8 to 1.9 N/m with the mesh and the thickness.", "The cut leaves half of one plane on each side, and a face that ends in a whole plane can have very different values.", "The cut breaks 5.3 Cu–Te (2.60 to 2.61 Å), 2.6 Hg–S (2.61 Å), 1.3 Hg–Te (2.79 Å) and 1.3 Sn–Te (2.77 Å) bonds per nm², for the two new faces together.", "The slab's two sides differ, so its energy and stress are their means, and any pair of numbers is in the order of the terminations.", "The slab is bare and stoichiometric. A learned potential (PET-OMat) chose its cut and starting positions, from which r²SCAN+rVV10 relaxed it, with its middle held. A reconstruction may have been missed, and no other thickness was tried.", "The values leave out spin–orbit coupling.", "The remaining notes are on the crystal's structure and ground state.", "r²SCAN+rVV10 puts Cu's and Ag's filled d levels too high, so such a compound's gap is typically 0.6 to 1.1 eV too narrow, and can close."], "caution": "Some of these results are doubtful; see the notes after them.", "values": {"mean_surface_energy_J_per_m2": 0.5, "work_function_eV": [4.66, 5.45], "mean_tensile_surface_stress_averaged_over_directions_N_per_m": 0.9, "outer_atoms_move_out_from_slab_middle_A": [{"Te": -0.12}, {"Te": -0.04}]}, "structure": {"cell": {"a": 12.928, "b": 5.87, "c": 5.886, "beta": 116}, "sites": [["Cu", "4c", 0.2498, 0, 0.3033], ["Hg", "2a", 0, 0.4863, 0], ["Sn", "2b", 0, 0.0386, 0.5], ["Te", "4c", 0.1473, 0.763, 0.8891], ["S", "4c", 0.1383, 0.251, 0.3928]], "relaxed_in": "r²SCAN+rVV10", "starting_structure": "a calculated one from the Open Quantum Materials Database", "slab": {"atoms": 48, "thickness_A": 15.9, "surface_cell": {"a": 5.87, "b": 12.93, "gamma": 90.0}}}, "ground_state": {"method": "r²SCAN+rVV10", "program": "dft", "energy_above_hull_meV_per_atom": 53, "magnetic_order": "none"}, "notes_on_the_results": {"notes": ["Relaxing forms new Te–Te bonds of 2.81 Å.", "It moves Hg atoms by up to 2.2 Å, so the values are of a face that has rearranged, and may no longer end as it was cut.", "Another cut of this face gives 0.48 J/m², as the mean of its two sides.", "Another cut of this face gives 0.49 J/m².", "Another cut of this face gives 0.59 J/m², as the mean of its two sides."]}, "run_times": {"this_property": ["The learned potential PET-OMat, first guess at the structure, which DFT may not use (8 atoms): 9 s on 4 vCPUs (AMD EPYC).", "The learned potential PET-OMat, screening and relaxations of candidate slabs, 3 runs (at most 112 atoms): from 65 s (1 face) to 5.8 min (14 faces) on 16 vCPUs (AMD EPYC), summing to 8.6 min.", "r²SCAN+rVV10 relaxation in a fixed cell, 2 runs (cell with vacuum): 6 s (24 atoms, 49 k-points, 5 steps) and 15 s (48 atoms, 21 k-points, 13 steps) on one H100 GPU.", "r²SCAN+rVV10 single point, 2 runs: 2.3 min (8 atoms, 1,200 k-points) and 5.4 min (24 atoms, 100 k-points, cell with vacuum) on 4 vCPUs.", "r²SCAN+rVV10 single point, 2 runs: 76 s (16 atoms, 650 k-points) and 3.7 min (48 atoms, 50 k-points, cell with vacuum) on 16 vCPUs.", "r²SCAN+rVV10 single point with band energies (24 atoms, 100 k-points, bands at 28 k-points, cell with vacuum): 6 s on one H100 GPU.", "r²SCAN+rVV10 relaxation in a fixed cell, 5 runs (cell with vacuum): from 81 s (24 atoms, 42 k-points, 9 steps) to 2.7 min (48 atoms, 24 k-points, 6 steps) on 16 vCPUs, summing to 11 min.", "r²SCAN+rVV10 single point, 9 runs: from 45 s (8 atoms, 1,040 k-points) to 4.6 min (48 atoms, 40 k-points, cell with vacuum) on 16 vCPUs, summing to 17 min.", "r²SCAN+rVV10 single point with band energies, 3 runs (48 atoms, cell with vacuum): from 2.0 min (50 k-points, bands at 18 k-points) to 4.0 min (40 k-points, bands at 17 k-points) on 16 vCPUs, summing to 8.6 min.", "Together these used 14 vCPU-hours and 27 s of an H100.", "These runs were for 7 cuts of its faces together."]}}